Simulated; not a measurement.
{"material": "amorphous SiO₂/largely crystalline HfO₂ with an oxide layer of 75% Ba and 25% Ti", "family": "dipole layers between amorphous silica and largely crystalline hafnia", "design": {"dopant": "Ba", "codopant": "Ti", "share": 25}, "added_cations_1e14_per_cm2": {"Ba": 5.44, "Ti": 1.81}, "method": "Learned potentials made this structure. NEP89 quenched the two films, and PET-MAD relaxed them, and then, with every mass set to 25 u, melted the middle of the stack at 5000 K, held it at 3200 K for 4.5 ps, cooled it to 1400 K in 9 ps and then to 100 K, and relaxed it. r²SCAN at 500 eV (PAW, Γ point, dipole correction) then relaxed it for up to 12 steps, towards 0.12 eV/Å. Atoms tagged 0 stayed where the potentials put them, and those tagged 2 moved as one body. The undoped stacks' and crystalline oxides' values were calculated beforehand in the DFT code, with the same PAW files. A threshold shift is the vacuum step of a blank, which is the same stack with a layer of HfO₂, less this stack's.", "check_against_measurements": "This method missed its check: for six elements, differences between mean shifts were 0.32 V off, where 0.25 was allowed and predicting no change gives 0.44. That supports a large change's direction, and not its size. The other quantities are unchecked. No measured shift was compared for Ba. Measured with Ti alone, in other stacks: about +0.25 V for 1 nm of its oxide (Maeng et al., Applied Physics Letters 96, 082905, 2010).", "limits": "There is no silicon channel, gate metal or fixed charge, and the layer was put at the interface by hand. The potentials have no explicit long-range electrostatics. PET-MAD's energies favour large dipoles more than r²SCAN's do, so it probably exaggerates differences between layers. The slab's free faces can set its gap. The melt's height is fixed by an assumed volume for each oxide, which the added thickness mostly repeats.", "note": "This is one small glass. Its step scatters from glass to glass by 0.6 to 1.2 V, depending on the layer, so only the mean of many is a prediction. A state's shares are as the DFT code divides it among the atoms, and another division would give other shares.", "zero_of_the_shifts": "The blank only adds HfO₂ to HfO₂, which should shift nothing, yet its vacuum step lies 0.26 ± 0.05 V from that of the stack with no layer, for an unknown cause. So the zero of these shifts is unsure by about that much, and those from the blank were mostly more negative than the measured ones.", "threshold_shift_of_all_cells_V": {"mean": -1.033, "standard_error": 0.081, "cells": 127, "mean_from_the_stack_with_no_layer": -0.768}, "r2SCAN": {"vacuum_step_hafnia_less_silica_eV": -0.167, "slab_gap_eV": 3.134, "highest_filled_state_shares": {"O": 0.94, "Si": 0.01, "Hf": 0.03, "Ba": 0.02, "Ti": 0.0}, "lowest_empty_state_shares": {"O": 0.22, "Si": 0.03, "Hf": 0.0, "Ba": 0.02, "Ti": 0.74}, "threshold_shift_V": -1.109, "largest_force_left_eV_per_angstrom": 0.085, "dopants": {"Ba": {"effective_coordination_number": 5.29, "oxygen_bond_angstrom": 2.693, "share_of_its_oxygens_on_Si": 0.69, "share_of_its_oxygens_on_Hf": 0.44}, "Ti": {"effective_coordination_number": 4.39, "oxygen_bond_angstrom": 1.879, "share_of_its_oxygens_on_Si": 0.6, "share_of_its_oxygens_on_Hf": 0.3}}, "Si_O_Si_bridges": 40, "oxygens_on_one_Si": 16, "O_O_bonds": 0}, "structure_from_the_learned_potentials": {"cell_angstrom": [10.5, 10.5, 30.0], "elements": "O O O O O O Si O Si Si Si O O O O O Si Si Si O O O O O O Si Si Si O O O Si O O O O Si O O O O Si O O O O Si Si O O Si Si O O Si O O O O O Si Si Si Si O O O Si O O O Si O O Hf O O Hf Hf Hf O O O Hf O O O O Hf O O O Hf O O Hf O O O O Hf O Hf O O Hf O O O O O O Hf Hf Hf O Hf Hf O O O Hf Hf O Hf O O O Hf O Hf O O O O O O O O Hf Hf O O Hf Ba Ti O O O O Ba O O O O Ba Ba Ba Ti O O Ba", "tags": "010001100100101110101101100111011110100001101111011100001100000110101010222211121121122122122121222111221222211122111111122211121211212121222211111111111111111111", "positions_angstrom": [[2.609, 7.785, 8.487], [7.652, 3.108, 11.611], [5.663, 5.964, 8.704], [4.306, 8.141, 6.539], [8.296, 1.01, 6.375], [8.53, 7.032, 16.003], [7.177, 5.536, 13.59], [8.242, 5.737, 7.699], [5.286, 4.387, 8.638], [1.101, 3.84, 17.111], [10.488, 8.053, 6.653], [6.395, 3.799, 7.628], [2.692, 2.914, 11.874], [2.153, 3.563, 5.919], [5.404, 3.91, 10.176], [1.564, 9.949, 8.824], [1.789, 4.235, 11.592], [8.825, 5.439, 6.212], [1.314, 8.388, 9.174], [3.838, 4.085, 7.976], [4.291, 1.2, 10.241], [1.84, 5.396, 12.632], [0.274, 1.742, 6.209], [5.2, 2.477, 12.315], [6.988, 8.164, 11.9], [6.728, 1.001, 6.706], [0.624, 3.317, 6.453], [6.48, 9.688, 12.126], [7.89, 6.813, 9.966], [9.653, 8.1, 11.737], [6.477, 1.127, 8.334], [5.516, 0.393, 9.465], [1.083, 4.55, 18.644], [6.492, 10.368, 10.627], [6.012, 4.938, 12.58], [6.797, 8.0, 7.723], [1.152, 3.486, 9.477], [1.538, 8.068, 6.135], [9.853, 0.628, 8.403], [2.889, 5.972, 6.464], [6.051, 10.086, 6.282], [3.665, 9.756, 13.462], [1.544, 1.921, 9.422], [4.785, 4.361, 5.559], [7.297, 0.097, 13.112], [2.254, 4.601, 10.011], [3.849, 1.794, 11.729], [0.632, 0.593, 9.417], [9.567, 6.902, 5.915], [0.338, 3.614, 10.954], [6.914, 7.176, 15.975], [8.282, 7.31, 11.479], [9.976, 4.324, 5.883], [4.895, 9.647, 8.603], [7.15, 6.618, 8.516], [6.222, 2.207, 5.722], [4.171, 9.852, 14.979], [1.489, 8.09, 10.717], [7.487, 4.775, 5.45], [0.604, 3.731, 8.007], [3.409, 4.463, 6.442], [5.507, 8.925, 7.285], [6.265, 3.812, 6.008], [6.173, 3.602, 11.6], [4.913, 9.27, 12.49], [0.049, 7.833, 8.304], [7.929, 4.522, 14.627], [2.859, 7.511, 6.903], [8.354, 6.106, 12.6], [9.984, 9.557, 6.304], [5.959, 8.368, 16.432], [9.77, 0.587, 6.796], [8.798, 3.597, 22.536], [1.805, 8.848, 22.543], [7.048, 10.261, 23.022], [3.548, 1.202, 24.55], [3.828, 1.028, 17.038], [5.436, 8.841, 20.35], [3.497, 0.778, 19.189], [5.3, 2.349, 24.124], [4.904, 7.079, 19.625], [5.134, 4.444, 18.716], [3.553, 8.893, 24.502], [0.32, 6.498, 18.411], [10.4, 4.952, 16.547], [1.801, 6.126, 22.734], [7.051, 6.452, 24.546], [2.596, 4.313, 16.621], [7.05, 5.011, 23.02], [1.8, 3.598, 22.539], [0.13, 4.576, 20.95], [5.303, 3.595, 22.537], [3.549, 10.261, 23.025], [6.941, 4.964, 20.849], [8.8, 8.846, 22.54], [8.373, 4.776, 16.686], [0.051, 6.452, 24.548], [5.298, 0.874, 22.736], [7.05, 1.203, 24.546], [6.949, 10.143, 20.902], [1.997, 3.634, 20.381], [5.318, 1.902, 18.869], [8.799, 2.349, 24.121], [3.551, 3.644, 24.496], [5.091, 3.571, 15.744], [1.802, 7.597, 24.126], [1.8, 0.876, 22.735], [0.049, 1.204, 24.548], [3.552, 6.45, 24.546], [0.041, 10.066, 20.96], [8.578, 10.404, 18.648], [3.561, 2.092, 20.826], [0.05, 10.262, 23.024], [3.55, 5.011, 23.02], [6.552, 6.053, 19.208], [8.651, 5.336, 18.746], [7.512, 1.607, 18.572], [4.173, 3.115, 17.286], [7.148, 2.538, 20.382], [1.906, 10.055, 18.819], [7.308, 7.829, 19.851], [5.301, 7.598, 24.122], [1.8, 2.348, 24.124], [0.049, 8.894, 24.499], [5.223, 3.282, 20.441], [3.55, 9.775, 20.828], [4.873, 9.696, 18.577], [8.8, 0.873, 22.734], [1.578, 8.831, 20.329], [5.298, 8.846, 22.537], [8.745, 9.288, 20.272], [3.534, 4.712, 20.877], [5.301, 6.123, 22.731], [1.063, 7.396, 16.876], [7.047, 8.894, 24.496], [2.419, 8.755, 13.096], [7.05, 3.645, 24.498], [6.595, 5.956, 17.087], [0.047, 3.645, 24.495], [0.05, 5.013, 23.021], [8.801, 7.598, 24.125], [8.801, 6.125, 22.734], [10.131, 8.011, 19.526], [8.812, 3.87, 20.351], [3.736, 6.98, 11.408], [0.6, 9.247, 12.149], [2.487, 2.531, 18.702], [7.769, 2.98, 17.094], [9.334, 2.455, 19.19], [3.295, 0.7, 12.775], [9.412, 1.732, 12.575], [6.573, 0.583, 16.774], [0.23, 0.217, 10.95], [1.962, 7.074, 19.461], [0.587, 2.443, 16.582], [3.612, 6.787, 17.374], [0.234, 0.074, 16.972], [0.274, 6.725, 14.519], [5.121, 10.132, 16.707], [0.047, 9.904, 13.632], [6.422, 6.678, 14.475], [6.604, 2.108, 14.683]]}, "structure_after_r2SCAN": {"cell_angstrom": [10.5, 10.5, 30.0], "elements": "O O O O O O Si O Si Si Si O O O O O Si Si Si O O O O O O Si Si Si O O O Si O O O O Si O O O O Si O O O O Si Si O O Si Si O O Si O O O O O Si Si Si Si O O O Si O O O Si O O Hf O O Hf Hf Hf O O O Hf O O O O Hf O O O Hf O O Hf O O O O Hf O Hf O O Hf O O O O O O Hf Hf Hf O Hf Hf O O O Hf Hf O Hf O O O Hf O Hf O O O O O O O O Hf Hf O O Hf Ba Ti O O O O Ba O O O O Ba Ba Ba Ti O O Ba", "tags": "010001100100101110101101100111011110100001101111011100001100000110101010222211121121122122122121222111221222211122111111122211121211212121222211111111111111111111", "positions_angstrom": [[2.609, 7.785, 8.487], [7.48, 3.101, 11.819], [5.663, 5.964, 8.704], [4.306, 8.141, 6.539], [8.296, 1.01, 6.375], [7.571, 6.994, 15.914], [6.557, 5.504, 13.471], [8.242, 5.737, 7.699], [5.286, 4.387, 8.638], [0.111, 3.628, 16.909], [10.488, 8.053, 6.653], [6.395, 3.799, 7.628], [2.639, 3.066, 11.827], [2.153, 3.563, 5.919], [5.407, 3.742, 10.079], [1.544, 9.939, 8.958], [1.598, 4.295, 11.605], [8.825, 5.439, 6.212], [1.304, 8.355, 9.202], [3.838, 4.085, 7.976], [4.114, 1.297, 9.97], [1.542, 5.429, 12.673], [0.274, 1.742, 6.209], [5.013, 2.269, 12.155], [6.792, 8.257, 11.707], [6.728, 1.001, 6.706], [0.624, 3.317, 6.453], [6.298, 9.755, 12.082], [7.862, 6.773, 9.97], [9.474, 7.914, 11.907], [6.477, 1.127, 8.334], [5.421, 0.462, 9.407], [0.102, 4.387, 18.425], [6.327, 10.571, 10.667], [5.541, 4.851, 12.368], [6.797, 8.0, 7.723], [1.03, 3.487, 9.513], [1.538, 8.068, 6.135], [9.853, 0.628, 8.403], [2.889, 5.972, 6.464], [6.051, 10.086, 6.282], [3.386, 9.888, 13.194], [1.417, 1.914, 9.536], [4.785, 4.361, 5.559], [7.134, 0.03, 13.166], [2.066, 4.671, 10.022], [3.608, 1.82, 11.463], [0.545, 0.553, 9.506], [9.567, 6.902, 5.915], [0.18, 3.614, 10.967], [5.96, 7.095, 15.785], [8.052, 7.292, 11.501], [9.976, 4.324, 5.883], [4.895, 9.647, 8.603], [7.15, 6.618, 8.516], [6.222, 2.207, 5.722], [3.88, 10.329, 14.636], [1.332, 7.998, 10.735], [7.487, 4.775, 5.45], [0.604, 3.731, 8.007], [3.409, 4.463, 6.442], [5.507, 8.925, 7.285], [6.265, 3.812, 6.008], [5.988, 3.463, 11.57], [4.712, 9.346, 12.377], [0.049, 7.833, 8.304], [7.145, 4.456, 14.537], [2.859, 7.511, 6.903], [7.831, 6.112, 12.631], [9.984, 9.557, 6.304], [4.894, 8.234, 16.156], [9.77, 0.587, 6.796], [7.694, 3.43, 22.292], [0.701, 8.681, 22.299], [5.944, 10.095, 22.778], [2.444, 1.035, 24.307], [2.787, 0.8, 16.815], [4.358, 8.68, 20.132], [2.42, 0.598, 18.934], [4.196, 2.182, 23.88], [3.836, 6.908, 19.425], [4.061, 4.303, 18.433], [2.45, 8.726, 24.258], [-0.703, 6.336, 18.219], [9.411, 4.813, 16.418], [0.697, 5.959, 22.49], [5.947, 6.286, 24.302], [1.576, 4.121, 16.342], [5.946, 4.844, 22.776], [0.697, 3.431, 22.295], [-0.948, 4.446, 20.703], [4.199, 3.428, 22.294], [2.445, 10.094, 22.781], [5.828, 4.818, 20.605], [7.696, 8.679, 22.296], [7.394, 4.666, 16.585], [-1.053, 6.285, 24.304], [4.194, 0.707, 22.492], [5.946, 1.036, 24.302], [5.869, 9.998, 20.642], [0.906, 3.436, 20.136], [4.248, 1.761, 18.635], [7.695, 2.182, 23.878], [2.447, 3.477, 24.252], [4.121, 3.216, 15.462], [0.698, 7.43, 23.882], [0.696, 0.709, 22.491], [-1.055, 1.037, 24.305], [2.448, 6.284, 24.303], [-1.041, 9.906, 20.724], [7.607, 10.26, 18.471], [2.456, 1.938, 20.538], [-1.054, 10.096, 22.78], [2.446, 4.844, 22.776], [5.484, 5.91, 18.978], [7.62, 5.236, 18.588], [6.511, 1.444, 18.454], [3.161, 2.914, 17.005], [6.068, 2.404, 20.195], [0.835, 9.869, 18.588], [6.221, 7.674, 19.61], [4.197, 7.431, 23.878], [0.696, 2.182, 23.88], [-1.055, 8.727, 24.256], [4.128, 3.144, 20.184], [2.461, 9.619, 20.591], [3.832, 9.528, 18.366], [7.696, 0.706, 22.49], [0.496, 8.67, 20.12], [4.194, 8.679, 22.293], [7.677, 9.1, 20.055], [2.432, 4.531, 20.609], [4.197, 5.956, 22.488], [0.069, 7.287, 16.708], [5.944, 8.728, 24.252], [2.225, 8.762, 13.057], [5.946, 3.479, 24.254], [5.578, 5.839, 16.834], [-1.057, 3.478, 24.251], [-1.054, 4.846, 22.777], [7.697, 7.431, 23.881], [7.697, 5.958, 22.49], [9.069, 7.828, 19.319], [7.733, 3.742, 20.158], [3.582, 6.922, 11.61], [0.414, 9.156, 12.184], [1.359, 2.328, 18.376], [6.743, 2.9, 17.015], [8.323, 2.318, 19.04], [2.869, 0.628, 12.259], [9.259, 1.693, 12.788], [5.693, 0.437, 16.724], [0.018, 0.135, 10.991], [0.911, 6.905, 19.28], [-0.49, 2.318, 16.213], [2.572, 6.601, 17.235], [-0.782, -0.135, 16.763], [-0.5, 6.47, 14.418], [4.221, 10.055, 16.526], [-0.187, 9.834, 13.64], [5.632, 6.634, 14.205], [5.958, 1.915, 14.638]]}, "run_times": ["melt and quench of 2 cells with the learned potential PET-MAD, 64 runs (162 atoms): 2,388 to 5,431 s each on 4 vCPUs (AMD EPYC, Intel Xeon).", "r²SCAN relaxation, 127 runs (162 atoms): 102 to 823 s each on 16 vCPUs (AMD EPYC, Intel Xeon).", "HSE06 single point, 4 runs (162 atoms): 502 to 1,070 s each on 16 vCPUs (AMD EPYC, Intel Xeon)."]}